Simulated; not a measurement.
{"series": "The ions of CoCl₂₋ₙ(NH2)ₙ, in the gas", "what_changes": "the number of Cl ligands that NH2 replaces, n", "about": "These values are gathered from the members' own records, and the series may have further members that aren't given here. A pair of members is compared in the methods that have both. The methods disagree on it if two put it in opposite orders, each by more than any stated margin, and it's otherwise too close to tell if one is within that margin. Signs are counted likewise. A percentage is null where the mean size is within the margin. Agreement between methods doesn't show that they're right.", "quantities": [{"quantity": "the vertical ionisation energy, in eV", "methods_and_checks": ["Single points in PySCF, in a triple-zeta basis with diffuse functions (quadruple zeta for CCSD(T)), on ωB97X-D3(BJ) structures, with a shared spin–orbit shift and, unless the value is vertical, zero-point energy. A member may never have been made. The check that follows covers only the members that are marked as within it. On 24 measured vertical ionisation energies of transition metals' compounds (d⁰ and d¹⁰ halides and oxides, metallocenes and two carbonyls), ωB97M-V is off by a mean of 0.22 eV (2.3%), which passes the limit of 5% that was set beforehand, as do its trends."], "members": [{"member": "CoCl2", "ωB97M-V": 10.92, "PBE0-D3(BJ)": 10.46, "r²SCAN-D4": 10.01, "B2GP-PLYP-D3(BJ)": 10.7, "CCSD(T)": 10.7}, {"member": "CoCl(NH2)", "note": "In r²SCAN-D4 and B2GP-PLYP-D3(BJ), CoCl(NH2) slid away from the electronic state that it started in.", "ωB97M-V": 9.42, "PBE0-D3(BJ)": 9.19, "r²SCAN-D4": 8.96, "B2GP-PLYP-D3(BJ)": 9.46, "CCSD(T)": 9.43}, {"member": "Co(NH2)2", "note": "In ωB97M-V, Co(NH2)2⁺ at the neutral's structure is a mixture of spins (⟨S²⟩ is 2.72, against 2.00 for a pure triplet), and no energy is corrected for that.", "ωB97M-V": 8.34, "PBE0-D3(BJ)": 8.1, "r²SCAN-D4": 7.81, "B2GP-PLYP-D3(BJ)": 8.46, "CCSD(T)": 8.27}], "agreement": {"margin": 0.05, "all methods": {"on_each_member's_sign": {"agree": 3, "disagree": 0}, "on_each_pair's_order": {"agree": 3, "disagree": 0}}, "PBE0-D3(BJ) against ωB97M-V": {"on_each_member's_sign": {"agree": 3, "disagree": 0}, "on_each_pair's_order": {"agree": 3, "disagree": 0}, "mean_difference": -0.31, "mean_absolute_difference_as_percent_of_the_mean_size": 3.2, "mean_absolute_difference_in_changes_between_members_as_percent_of_their_mean_size": 8.9}, "r²SCAN-D4 against ωB97M-V": {"on_each_member's_sign": {"agree": 3, "disagree": 0}, "on_each_pair's_order": {"agree": 3, "disagree": 0}, "mean_difference": -0.633, "mean_absolute_difference_as_percent_of_the_mean_size": 6.6, "mean_absolute_difference_in_changes_between_members_as_percent_of_their_mean_size": 17.4}, "B2GP-PLYP-D3(BJ) against ωB97M-V": {"on_each_member's_sign": {"agree": 3, "disagree": 0}, "on_each_pair's_order": {"agree": 3, "disagree": 0}, "mean_difference": -0.02, "mean_absolute_difference_as_percent_of_the_mean_size": 1.3, "mean_absolute_difference_in_changes_between_members_as_percent_of_their_mean_size": 13.2}, "CCSD(T) against ωB97M-V": {"on_each_member's_sign": {"agree": 3, "disagree": 0}, "on_each_pair's_order": {"agree": 3, "disagree": 0}, "mean_difference": -0.0933, "mean_absolute_difference_as_percent_of_the_mean_size": 1.0, "mean_absolute_difference_in_changes_between_members_as_percent_of_their_mean_size": 8.9}}}, {"quantity": "the adiabatic ionisation energy, in eV", "methods_and_checks": ["Single points in PySCF, in a triple-zeta basis with diffuse functions (quadruple zeta for CCSD(T)), on ωB97X-D3(BJ) structures, with a shared spin–orbit shift and, unless the value is vertical, zero-point energy. A member may never have been made. Each ion has the lowest form that any start reached. Other isomers weren't searched for, and may lie lower. The check that follows covers only the members that are marked as within it. On 23 measured adiabatic ionisation energies of transition metals' compounds (small oxides, carbonyls, Cp compounds and three monofluorides), ωB97M-V is off by a mean of 0.22 eV (2.9%), which passes the limit of 5% that was set beforehand, as do its trends."], "members": [{"member": "CoCl2", "ωB97M-V": 10.82, "PBE0-D3(BJ)": 10.39, "r²SCAN-D4": 9.96, "B2GP-PLYP-D3(BJ)": 10.62, "CCSD(T)": 10.61}, {"member": "CoCl(NH2)", "note": "In r²SCAN-D4 and B2GP-PLYP-D3(BJ), CoCl(NH2) slid away from the electronic state that it started in. The triplet of CoCl(NH2)⁺ lies too close to its quintet to be sure of its spin.", "ωB97M-V": 9.27, "PBE0-D3(BJ)": 9.07, "r²SCAN-D4": 8.91, "B2GP-PLYP-D3(BJ)": 9.27, "CCSD(T)": 9.29}, {"member": "Co(NH2)2", "ωB97M-V": 8.14, "PBE0-D3(BJ)": 7.91, "r²SCAN-D4": 7.58, "B2GP-PLYP-D3(BJ)": 7.76, "CCSD(T)": 8.19}], "agreement": {"margin": 0.05, "all methods": {"on_each_member's_sign": {"agree": 3, "disagree": 0}, "on_each_pair's_order": {"agree": 3, "disagree": 0}}, "PBE0-D3(BJ) against ωB97M-V": {"on_each_member's_sign": {"agree": 3, "disagree": 0}, "on_each_pair's_order": {"agree": 3, "disagree": 0}, "mean_difference": -0.287, "mean_absolute_difference_as_percent_of_the_mean_size": 3.0, "mean_absolute_difference_in_changes_between_members_as_percent_of_their_mean_size": 8.6}, "r²SCAN-D4 against ωB97M-V": {"on_each_member's_sign": {"agree": 3, "disagree": 0}, "on_each_pair's_order": {"agree": 3, "disagree": 0}, "mean_difference": -0.593, "mean_absolute_difference_as_percent_of_the_mean_size": 6.3, "mean_absolute_difference_in_changes_between_members_as_percent_of_their_mean_size": 18.7}, "B2GP-PLYP-D3(BJ) against ωB97M-V": {"on_each_member's_sign": {"agree": 3, "disagree": 0}, "on_each_pair's_order": {"agree": 3, "disagree": 0}, "mean_difference": -0.193, "mean_absolute_difference_as_percent_of_the_mean_size": 2.1, "mean_absolute_difference_in_changes_between_members_as_percent_of_their_mean_size": 14.2}, "CCSD(T) against ωB97M-V": {"on_each_member's_sign": {"agree": 3, "disagree": 0}, "on_each_pair's_order": {"agree": 3, "disagree": 0}, "mean_difference": -0.0467, "mean_absolute_difference_as_percent_of_the_mean_size": 1.0, "mean_absolute_difference_in_changes_between_members_as_percent_of_their_mean_size": 9.7}}}, {"quantity": "the adiabatic electron affinity, in eV", "methods_and_checks": ["Single points in PySCF, in a triple-zeta basis with diffuse functions (quadruple zeta for CCSD(T)), on ωB97X-D3(BJ) structures, with a shared spin–orbit shift and, unless the value is vertical, zero-point energy. A member may never have been made. Each ion has the lowest form that any start reached. Other isomers weren't searched for, and may lie lower. The check that follows covers only the members that are marked as within it. On 36 measured adiabatic electron affinities of transition metals' compounds (mostly oxides and carbonyls, with only two halides), ωB97M-V is off by a mean of 0.20 eV (9.8%), which passes the limit of 12% that was set beforehand, as do its trends."], "members": [{"member": "CoCl2", "note": "In the reference determinant of B2GP-PLYP-D3(BJ), CoCl2⁻ is a mixture of spins (⟨S²⟩ is 2.17, against 2.00 for a pure triplet), which makes B2GP-PLYP-D3(BJ) less sure.", "ωB97M-V": 2.53, "PBE0-D3(BJ)": 2.42, "r²SCAN-D4": 2.52, "B2GP-PLYP-D3(BJ)": 2.69, "CCSD(T)": 2.48}, {"member": "CoCl(NH2)", "note": "In r²SCAN-D4 and B2GP-PLYP-D3(BJ), CoCl(NH2) slid away from the electronic state that it started in. In the reference determinant of B2GP-PLYP-D3(BJ), CoCl(NH2)⁻ is a mixture of spins (⟨S²⟩ is 2.42, against 2.00 for a pure triplet), which makes B2GP-PLYP-D3(BJ) less sure.", "ωB97M-V": 1.74, "PBE0-D3(BJ)": 1.58, "r²SCAN-D4": 1.7, "B2GP-PLYP-D3(BJ)": 1.62, "CCSD(T)": 1.74}, {"member": "Co(NH2)2", "note": "In the reference determinant of CCSD(T), Co(NH2)2⁻ is a mixture of spins (⟨S²⟩ is 2.35, against 2.00 for a pure triplet), which makes CCSD(T) and B2GP-PLYP-D3(BJ) less sure.", "ωB97M-V": 0.98, "PBE0-D3(BJ)": 0.83, "r²SCAN-D4": 1.02, "B2GP-PLYP-D3(BJ)": 0.64, "CCSD(T)": 1.0}], "agreement": {"margin": 0.05, "all methods": {"on_each_member's_sign": {"agree": 3, "disagree": 0}, "on_each_pair's_order": {"agree": 3, "disagree": 0}}, "PBE0-D3(BJ) against ωB97M-V": {"on_each_member's_sign": {"agree": 3, "disagree": 0}, "on_each_pair's_order": {"agree": 3, "disagree": 0}, "mean_difference": -0.14, "mean_absolute_difference_as_percent_of_the_mean_size": 8.0, "mean_absolute_difference_in_changes_between_members_as_percent_of_their_mean_size": 3.2}, "r²SCAN-D4 against ωB97M-V": {"on_each_member's_sign": {"agree": 3, "disagree": 0}, "on_each_pair's_order": {"agree": 3, "disagree": 0}, "mean_difference": -0.00333, "mean_absolute_difference_as_percent_of_the_mean_size": 1.7, "mean_absolute_difference_in_changes_between_members_as_percent_of_their_mean_size": 5.2}, "B2GP-PLYP-D3(BJ) against ωB97M-V": {"on_each_member's_sign": {"agree": 3, "disagree": 0}, "on_each_pair's_order": {"agree": 3, "disagree": 0}, "mean_difference": -0.1, "mean_absolute_difference_as_percent_of_the_mean_size": 11.8, "mean_absolute_difference_in_changes_between_members_as_percent_of_their_mean_size": 32.3}, "CCSD(T) against ωB97M-V": {"on_each_member's_sign": {"agree": 3, "disagree": 0}, "on_each_pair's_order": {"agree": 3, "disagree": 0}, "mean_difference": -0.01, "mean_absolute_difference_as_percent_of_the_mean_size": 1.3, "mean_absolute_difference_in_changes_between_members_as_percent_of_their_mean_size": 4.5}}}, {"quantity": "the peak of the total cross section for ionisation by electrons, in Å²", "methods_and_checks": ["The binary-encounter-Bethe (BEB) model, on PySCF's Hartree–Fock orbitals with its threshold moved to DFT's ionisation energy, or on G₀W₀'s levels from ωB97X-D3(BJ). Both have core potentials beyond Ne. On 1 measured peak cross section of a transition metal's compound, BEB on Hartree–Fock's levels is off by 0.30 Å² (2.0%), but that is too few to judge."], "members": [{"member": "CoCl2", "BEB on Hartree–Fock's levels": 8.89, "BEB on G₀W₀'s levels": 9.72}, {"member": "CoCl(NH2)", "note": "In r²SCAN-D4 and B2GP-PLYP-D3(BJ), CoCl(NH2) slid away from the electronic state that it started in.", "BEB on Hartree–Fock's levels": 8.77, "BEB on G₀W₀'s levels": 9.65}, {"member": "Co(NH2)2", "BEB on Hartree–Fock's levels": 8.42, "BEB on G₀W₀'s levels": 10.0}], "agreement": {"BEB on G₀W₀'s levels against BEB on Hartree–Fock's levels": {"on_each_member's_sign": {"agree": 3, "disagree": 0}, "on_each_pair's_order": {"agree": 1, "disagree": 2}, "mean_difference": 1.1, "mean_absolute_difference_as_percent_of_the_mean_size": 12.6, "mean_absolute_difference_in_changes_between_members_as_percent_of_their_mean_size": 159.6}}}, {"quantity": "the mean static electronic polarisability, in Å³", "methods_and_checks": ["ωB97M-V without its VV10 term, in PySCF, with all electrons in x2c-TZVPPall and diffuse functions. The polarisability is the electronic part alone, from the dipole in small static fields. The check that follows covers only the members that are marked as within it. On 16 measured polarisabilities (of hydrides, halides, three metallocenes and OsO4), ωB97M-V is off by a mean of 0.31 Å³ (3.6%), which passes the limit of 6% that was set beforehand, as do its trends."], "members": [{"member": "CoCl2", "ωB97M-V": 8.24}, {"member": "CoCl(NH2)", "note": "In r²SCAN-D4 and B2GP-PLYP-D3(BJ), CoCl(NH2) slid away from the electronic state that it started in.", "ωB97M-V": 8.13}, {"member": "Co(NH2)2", "ωB97M-V": 7.57}]}]}